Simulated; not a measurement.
{"formula": "Tl2HgPdF6", "space_group": "Fm-3m", "property": "Bader charges", "method": {"name": "r²SCAN, with Bader's analysis of the density", "program": "our DFT code", "known_error": "In our tests on over 100 crystals, our DFT code's and VASP's mean charges of an element differed by 0.01 e in the median, and by about 0.3 e at most, in perchlorates, where our DFT code's match a calculation with all the electrons."}, "notes": ["A Bader charge is not an oxidation state: in a salt it's usually smaller, and in an alloy it also counts how the atoms share the space.", "Our own script averages the atoms' charges, and gives any maximum of the density on a bond between two like atoms of a non-metal or metalloid to those atoms.", "The values leave out spin–orbit coupling.", "The remaining notes are on the crystal's structure and ground state.", "r²SCAN can choose the wrong magnetic order, or give one to a crystal that really has none."], "caution": "The crystal's structure or ground state is in some doubt; see the notes after the results.", "values": {"mean_charges_e": {"Tl": 0.9, "Hg": 1.3, "Pd": 1.31, "F": -0.74}, "mean_basin_volumes_Å3": {"Tl": 28.7, "Hg": 17.0, "Pd": 13.9, "F": 14.0}}, "structure": {"cell": {"a": 8.831}, "sites": [["Tl", "8c", 0.25, 0.25, 0.25], ["Hg", "4a", 0, 0, 0], ["Pd", "4b", 0.5, 0.5, 0.5], ["F", "24e", 0.2573, 0, 0]], "relaxed_in": "r²SCAN", "starting_structure": "a calculated one from the Open Quantum Materials Database"}, "ground_state": {"method": "r²SCAN", "program": "our DFT code", "energy_above_hull_meV_per_atom": 37, "magnetic_order": "antiferromagnetic"}, "notes_on_the_results": {"notes": ["The remaining notes are on the crystal's structure and ground state.", "In its magnetic order, a distortion strains the crystal by up to 0.5%, which is averaged out in the structure that is given.", "Without a U, the gap in r²SCAN of a compound with moments on an open d shell can be several times too narrow."]}, "run_times": {"this_property": ["Our DFT code, r²SCAN single point with Bader charges (20 atoms, 108 k-points, spin-polarised): 18 s on 16 vCPUs (Intel Xeon)."]}}